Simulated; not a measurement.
{"formula": "MgCN2", "space_group": "P6_3/mmc", "property": "point defect", "of": {"defect": "interstitial Mg"}, "method": {"name": "HSE06 supercell at one k-point, with the atoms held where r²SCAN left them after a search in PBEsol, and corrected for its size", "program": "VASP 6.6.1, with our DFT code for the band gap and the permittivities, and pydefect 0.10.1 for the correction"}, "notes": ["Charges from +2 to −4 were calculated, in a supercell of 72 atoms whose images lie 9.8 Å apart. There, at one mean-value k-point, away from Γ, VASP relaxed 16 defect structures with PBEsol, and then, with r²SCAN, the best at each charge that the defect held. A relaxation stops, often at its first step in the second functional, once it is predicted to gain under 4 meV more in the first or 8 meV in the second, and that gain is counted. One that runs out of steps may have up to 50 meV left. The size correction (after Kumagai and Oba) uses a static permittivity of 6.0 to 12.1 by axis.", "Only its likeliest places were calculated, so a lower one may have been missed. Only the nearest neighbours are listed, so longer bonds may be left out.", "The remaining notes are on the crystal's structure and ground state.", "The gap in r²SCAN is typically 20 to 30% too narrow, by our tests."], "caution": "Some of these results are doubtful; see the notes after them.", "structure": {"cell": {"a": 3.263, "c": 9.421}, "sites": [["Mg", "2a", 0, 0, 0], ["C", "2c", "1/3", "2/3", 0.25], ["N", "4f", "1/3", "2/3", 0.1202]], "relaxed_in": "r²SCAN", "starting_structure": "a calculated one from the Alexandria database"}, "values": {"host_band_gap_eV": 4.97, "stable_charges": null, "transition_levels": [{"charges": "+2/+1", "above_valence_band_eV": 2.13, "below_conduction_band_eV": 2.84}]}, "ground_state": {"method": "r²SCAN", "program": "our DFT code", "energy_above_hull_meV_per_atom": 0, "magnetic_order": "none"}, "notes_on_the_results": {"notes": ["VASP then ran HSE06 on seven of the defect's structures and on the perfect cell, with the atoms held. Those are the states that were stable in r²SCAN or might become so, and the hybrid hasn't tested any other charge. The valence-band top is the perfect cell's highest level, moved by r²SCAN's step from its k-point to the true top, and the gap of 5.0 eV is HSE06's by our DFT code.", "The study in r²SCAN has these doubts. The closed shell at a charge of 0 came out unstable beside a stable open one, from whose structure it wasn't started. So a lower form or spin of it may have been missed, and its energy and levels aren't settled. A charge more negative than 0 would be unusual for this defect, and isn't counted. Whether a charge more negative than 0 is stable isn't known, since that turns on an energy that this method can't give. The hybrid ran only on its structures, so a level beside a charge of 0 and −1 isn't settled here either.", "As the Fermi level rises through the gap, the defect's charge seems to go from +2 to +1, then −1, then −2. (+2/+1) lies 2.13 eV above the valence-band top and 2.84 eV below the conduction-band bottom. (+1/−1) isn't settled, and came out 3.32 eV above the valence-band top and 1.65 eV below the conduction-band bottom. It takes more than one electron at once (negative U), and there the charge 0 lies 1.20 eV higher. (−1/−2) isn't settled, and came out 3.46 eV above the valence-band top and 1.51 eV below the conduction-band bottom.", "Counting from the valence-band top, the study from r²SCAN's energies, in the same gap, has (+2/+1) at 2.06 eV; (+1/−1) at 3.28 eV; (−1/−2) at 3.81 eV. Not all of that study's levels are settled.", "At a charge of +2, it has 3 C at 2.08 Å and 6 N at 2.24 to 2.28 Å. At a charge of +1, with one unpaired electron and 54% of the atoms' spin on one C, it has 6 N at 2.04 to 2.33 Å and 3 C at 2.14 Å. At a charge of −1, with one unpaired electron and 63% of the atoms' spin on one C and two N, it has 6 N at 2.05 to 2.49 Å and 3 C at 2.29 Å. At a charge of −2, it has 4 N at 2.06 to 2.11 Å and 3 C at 2.20 to 2.45 Å, and 4 C atoms have moved 0.7 to 0.8 Å off their sites.", "At a charge of −1, HSE06 leaves a force of 1.0 eV/Å, net of any in the perfect cell, on an atom, so that state might gain up to some tenths of an eV by relaxing.", "At a charge of −1 or −2 the defect has more electrons than its kind usually holds. The extra electrons may be trapped on the host's atoms beside it, and no run shows whether they would be lower if trapped far away.", "HSE06 often makes so wide a gap too narrow, by a few tenths of an eV or, in the widest, by over 2 eV, so levels may lie further from one edge or both than is given, and one just inside the true gap may be missed.", "Another form of this crystal is 1 meV per atom lower, so this one may be unstable to a distortion that this supercell can't hold."], "on_the_method": {"known_error": "This sort of defect wasn't checked systematically, but donors' levels deeper than 0.1 eV were 0.3 eV from measured ones on average, and anion vacancies' 0.5 eV."}}, "run_times": {"this_property": ["Our DFT code, r²SCAN single point (8 atoms, 147 k-points): 5 s on 4 vCPUs (AMD EPYC).", "Our DFT code, HSE06 single point (8 atoms, 72 k-points): 5 s on 16 vCPUs (Intel Xeon).", "Our DFT code, r²SCAN single point with band energies (8 atoms, 243 k-points, bands at 4 k-points): 3 s on 4 vCPUs (AMD EPYC).", "Our DFT code, r²SCAN DFPT Γ-point phonons, permittivity and Born charges with their ground state (8 atoms, 147 k-points, further k-points of its own for the field's response): 25 s on 4 vCPUs (AMD EPYC).", "pydefect, finite-size charge corrections, 26 runs: 2 to 4 s each on 4 vCPUs (AMD EPYC), summing to 60 s.", "Its runs, timed or not, include those on the perfect crystal, and the semilocal search for the defect's structures."]}}